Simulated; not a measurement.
{"formula": "NbCoIr", "space_group": "P6_3/mmc", "property": "magnetic ordering temperature, exchange couplings and magnons", "method": {"name": "r²SCAN linear response, with a classical Monte Carlo", "program": "The DFT code and UppASD 6.0.2"}, "notes": ["The spins are turned slightly, with all the electrons free to relax, and the energy is mapped on E = −Σ J e·e over pairs of unit vectors, so a positive J favours parallel spins.", "The Curie–Weiss temperature is much rougher than an ordering temperature, and can have the wrong sign where couplings compete.", "A coupling's neighbours are the number of such pairs that an atom of its first site has, on average.", "The values leave out spin–orbit coupling.", "The remaining notes are on the crystal's structure and ground state.", "r²SCAN puts the magnetic metals Cr, Fe and Co too low in energy beside many of their compounds, so one that has been made can seem unstable, most of all where that element is among its competing phases.", "r²SCAN can give a metal moments that are too large, or that the real one lacks, and can choose the wrong order."], "caution": "Some of these results are doubtful; see the notes after them.", "structure": {"cell": {"a": 4.245, "c": 5.36}, "sites": [["Nb", "2c", "1/3", "2/3", 0.25], ["Co", "2d", "1/3", "2/3", 0.75], ["Ir", "2a", 0, 0, 0]], "relaxed_in": "r²SCAN", "starting_structure": "a calculated one from the Open Quantum Materials Database"}, "values": {"neel_temperature_K": 177, "mean_field_temperature_K": 271, "curie_weiss_temperature_K": 14, "model_keeps_the_order": true, "magnon_bandwidth_meV": 288, "fastest_magnon_speed_km_per_s": 35, "mean_spins_with_what_they_induce_μB": {"Co": 0.88}, "chief_couplings": [{"pair": "Co–Co", "distance_Å": 3.63, "neighbours": 6, "spins": "opposed", "J_meV": -9.8}, {"pair": "Co–Co", "distance_Å": 4.25, "neighbours": 6, "spins": "parallel", "J_meV": 7.4}, {"pair": "Co–Co", "distance_Å": 5.36, "neighbours": 2, "spins": "parallel", "J_meV": -4.2}, {"pair": "Co–Co", "distance_Å": 5.59, "neighbours": 6, "spins": "opposed", "J_meV": 5.5}, {"pair": "Co–Co", "distance_Å": 6.84, "neighbours": 12, "spins": "parallel", "J_meV": 1.9}, {"pair": "Co–Co", "distance_Å": 7.35, "neighbours": 6, "spins": "parallel", "J_meV": -1.5}]}, "ground_state": {"method": "r²SCAN", "program": "dft", "energy_above_hull_meV_per_atom": 21, "magnetic_order": "antiferromagnetic"}, "notes_on_the_results": {"notes": ["With all its spins parallel, the crystal lies 16 meV per spin above this order in r²SCAN, which is far less than in the model. So its spins don't follow the model, and none of these values can be relied on.", "In this calculation it is a metal. The moment on Nb (0.23 μB) counts as induced, and not as a spin. Induced moments are by Hirshfeld's partitioning.", "All of one atom's couplings add up to: Co +69.9 meV. In such a sum each counts as positive where it favours this order. The model fades them out between 12 and 24 Å, and each sum is of the faded ones, though the chief couplings are given whole. In the model, parallel spins lie 33 meV per spin above this order, with the structure held.", "In the model this order is stable against every small turn, so no spiral, canting or other order lies lower.", "Moments this small change their size as they turn, which the model leaves out, so the temperatures may be wrong by a factor of two or more. Couplings that oppose this order cancel 54% of those that favour it. The Monte Carlo's figure is sensitive to errors in that share.", "The magnons are from linear spin-wave theory without anisotropy. The higher magnons would be broadened by the electrons' spin flips. The model holds these small moments at a fixed size, so its magnons may be far off.", "The response is on a k-mesh of 1,296 points, with a smearing of 0.1 eV.", "A metal's distant couplings converge slowly. In our test on 142 metals of up to 16 atoms, by the force theorem, a k-mesh 1.5 times as fine, with the couplings faded out by 36 Å, changed the mean-field temperature by a median 1%. It changed those stiffnesses and magnon speeds that we would give as values by a median 3%, and one in ten by over 14%, and it reversed the order's stability against small turns in 9 of the metals."]}, "run_times": {"this_property": ["r²SCAN single point (6 atoms, 245 k-points, spin-polarised, light settings): 7 s on 4 vCPUs (AMD EPYC).", "r²SCAN single point with exchange couplings (6 atoms, 1,296 k-points, spin-polarised): 13 min on 8 vCPUs (Intel Xeon).", "UppASD, classical Heisenberg Monte Carlo temperature scan with the model's ground state and spin waves (2 spins and 1,364 couplings per cell, supercells of some thousands of spins): 4.5 min on 4 vCPUs (Intel Xeon).", "Together these used 2.0 vCPU-hours."]}}